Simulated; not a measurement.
{"formula": "LiPr2(CN2)2F3", "space_group": "C2/c", "property": "Raman spectrum", "method": {"name": "harmonic modes at Γ, from force constants, Born charges and Raman tensors by perturbation theory in r²SCAN, with Placzek's formula for a powder's areas at 532 nm and 300 K, off resonance", "program": "Our DFT code, with our own scripts for the modes, their symmetries and their areas", "known_error": "In our tests on 40 insulators, half of 110 measured Raman lines were met within 1.4%, and nine in ten within 7%; the line of largest area was the one that is measured strongest in 8 of 10 crystals (whose spectra we took from memory), and no efficiency was set against a measured one."}, "notes": ["Strongest means of largest area. Widths aren't calculated, and a narrow line may stand taller.", "Only a few kinds of bond are examined in naming a mode's motion, so it may also stretch others.", "Our tests of these vibrations against measurement had no crystal with a partly filled 4f shell in the core.", "The remaining notes are on the crystal's structure and ground state.", "Pr is calculated as trivalent, with its 4f electrons held in the core, so their moment and levels are left out. Its PAW file is pslibrary's, regenerated with an added f projector that was set by agreement with VASP.", "Pr's filled 4f level can really lie above the anions' bands, and narrow the gap greatly.", "The gap in r²SCAN is usually too narrow, unless a real 4f level lies inside it."], "caution": "Some of these results are doubtful; see the notes after them.", "structure": {"cell": {"a": 11.631, "b": 6.591, "c": 8.531, "beta": 115.26}, "sites": [["Li", "4e", 0, 0.0947, 0.25], ["Pr", "8f", 0.2133, 0.4953, 0.3322], ["C", "8f", 0.0241, 0.2504, 0.9528], ["N", "8f", 0.086, 0.2017, 0.6331], ["N", "8f", 0.1364, 0.2997, 0.0362], ["F", "4e", 0, 0.3929, 0.25], ["F", "8f", 0.1862, 0.1227, 0.3654]], "relaxed_in": "r²SCAN", "starting_structure": "a calculated one from the Materials Project"}, "values": {"lines_allowed_by_symmetry": 36, "strongest_line_cm-1": 1326, "strongest_line_percent_of_area": 11, "strongest_line_efficiency_1e-9_per_cm_per_sr": 96, "total_efficiency_1e-9_per_cm_per_sr": 900, "lines": [{"frequency_cm-1": 99, "symmetry": "Bg", "area_percent_of_strongest": 4, "kinetic_energy_and_motion": "Pr 81%"}, {"frequency_cm-1": 110, "symmetry": "Ag", "area_percent_of_strongest": 18, "kinetic_energy_and_motion": "Pr 85%"}, {"frequency_cm-1": 113, "symmetry": "Ag", "area_percent_of_strongest": 7, "kinetic_energy_and_motion": "Pr 86%"}, {"frequency_cm-1": 128, "symmetry": "Ag", "area_percent_of_strongest": 67, "kinetic_energy_and_motion": "Pr 68%"}, {"frequency_cm-1": 135, "symmetry": "Bg", "area_percent_of_strongest": 27, "kinetic_energy_and_motion": "Pr 51%, Li 29%, N 15%"}, {"frequency_cm-1": 155, "symmetry": "Bg", "area_percent_of_strongest": "<1", "kinetic_energy_and_motion": "F 53%, Pr 25%"}, {"frequency_cm-1": 164, "symmetry": "Bg", "area_percent_of_strongest": 8, "kinetic_energy_and_motion": "Pr 86%"}, {"frequency_cm-1": 181, "symmetry": "Ag", "area_percent_of_strongest": 14, "kinetic_energy_and_motion": "N 43%, Pr 28%, F 20%"}, {"frequency_cm-1": 187, "symmetry": "Bg", "area_percent_of_strongest": 5, "kinetic_energy_and_motion": "N 51%, F 18%"}, {"frequency_cm-1": 207, "symmetry": "Bg", "area_percent_of_strongest": 79, "kinetic_energy_and_motion": "N 29%, F 28%, Pr 25%"}, {"frequency_cm-1": 221, "symmetry": "Bg", "area_percent_of_strongest": 62, "kinetic_energy_and_motion": "F 44%, N 40%"}, {"frequency_cm-1": 222, "symmetry": "Ag", "area_percent_of_strongest": 64, "kinetic_energy_and_motion": "F 58%, N 34%; stretches Pr–F"}, {"frequency_cm-1": 229, "symmetry": "Ag", "area_percent_of_strongest": 39, "kinetic_energy_and_motion": "F 42%, N 34%"}, {"frequency_cm-1": 238, "symmetry": "Ag", "area_percent_of_strongest": 62, "kinetic_energy_and_motion": "N 53%, C 19%; shifts CN₂ groups"}, {"frequency_cm-1": 250, "symmetry": "Bg", "area_percent_of_strongest": 5, "kinetic_energy_and_motion": "N 44%, F 28%, C 17%; shifts CN₂ groups"}, {"frequency_cm-1": 250, "symmetry": "Ag", "area_percent_of_strongest": 25, "kinetic_energy_and_motion": "N 37%, F 31%, C 18%"}, {"frequency_cm-1": 267, "symmetry": "Bg", "area_percent_of_strongest": 2, "kinetic_energy_and_motion": "F 63%"}, {"frequency_cm-1": 289, "symmetry": "Ag", "area_percent_of_strongest": 34, "kinetic_energy_and_motion": "N 67%"}, {"frequency_cm-1": 292, "symmetry": "Ag", "area_percent_of_strongest": 50, "kinetic_energy_and_motion": "N 48%, Li 22%, F 16%"}, {"frequency_cm-1": 296, "symmetry": "Bg", "area_percent_of_strongest": 32, "kinetic_energy_and_motion": "F 50%, N 27%"}, {"frequency_cm-1": 305, "symmetry": "Ag", "area_percent_of_strongest": 20, "kinetic_energy_and_motion": "F 63%, N 21%"}, {"frequency_cm-1": 316, "symmetry": "Bg", "area_percent_of_strongest": 68, "kinetic_energy_and_motion": "N 54%, F 29%, C 16%"}, {"frequency_cm-1": 324, "symmetry": "Bg", "area_percent_of_strongest": 29, "kinetic_energy_and_motion": "N 66%, F 20%; turns CN₂ groups"}, {"frequency_cm-1": 337, "symmetry": "Ag", "area_percent_of_strongest": 12, "kinetic_energy_and_motion": "F 61%, N 22%; stretches Pr–F"}, {"frequency_cm-1": 349, "symmetry": "Bg", "area_percent_of_strongest": 18, "kinetic_energy_and_motion": "F 58%, N 19%; stretches Pr–F"}, {"frequency_cm-1": 363, "symmetry": "Ag", "area_percent_of_strongest": 22, "kinetic_energy_and_motion": "F 65%, N 26%"}, {"frequency_cm-1": 392, "symmetry": "Bg", "area_percent_of_strongest": 1, "kinetic_energy_and_motion": "Li 54%, F 40%; stretches Pr–F"}, {"frequency_cm-1": 441, "symmetry": "Bg", "area_percent_of_strongest": "<1", "kinetic_energy_and_motion": "F 55%, N 21%, Li 18%; stretches Pr–F"}, {"frequency_cm-1": 651, "symmetry": "Bg", "area_percent_of_strongest": "<1", "kinetic_energy_and_motion": "C 67%, N 33%; bends CN₂ groups"}, {"frequency_cm-1": 659, "symmetry": "Ag", "area_percent_of_strongest": "<1", "kinetic_energy_and_motion": "C 67%, N 33%; bends CN₂ groups"}, {"frequency_cm-1": 687, "symmetry": "Bg", "area_percent_of_strongest": 2, "kinetic_energy_and_motion": "C 65%, N 34%; bends CN₂ groups"}, {"frequency_cm-1": 689, "symmetry": "Ag", "area_percent_of_strongest": 2, "kinetic_energy_and_motion": "C 66%, N 34%; bends CN₂ groups"}, {"frequency_cm-1": 1321, "symmetry": "Bg", "area_percent_of_strongest": 6, "kinetic_energy_and_motion": "N 100%; stretches C–N symmetrically"}, {"frequency_cm-1": 1326, "symmetry": "Ag", "area_percent_of_strongest": 100, "kinetic_energy_and_motion": "N 100%; stretches C–N symmetrically"}, {"frequency_cm-1": 2065, "symmetry": "Ag", "area_percent_of_strongest": 33, "kinetic_energy_and_motion": "C 71%, N 29%; stretches C–N antisymmetrically"}, {"frequency_cm-1": 2073, "symmetry": "Bg", "area_percent_of_strongest": 6, "kinetic_energy_and_motion": "C 71%, N 29%; stretches C–N antisymmetrically"}], "optical_modes_by_where_symmetry_allows_them": {"Raman": "17Ag + 19Bg", "infrared": "16Au + 17Bu"}, "mean_electronic_permittivity": 3.63}, "ground_state": {"method": "r²SCAN", "program": "our DFT code", "energy_above_hull_meV_per_atom": 0, "magnetic_order_without_4f_moments": "none"}, "notes_on_the_results": {"notes": ["The line at 207 cm⁻¹ is 79% as strong as the strongest, so the calculation's error could make them change places.", "In the vibration at 1326 cm⁻¹, with the largest move of an atom taken as 0.1 Å, the first-order changes of length include +0.09 to +0.11 Å for C–N (1.22 to 1.24 Å long) and −0.08 to −0.03 Å for Pr–N (2.58 to 2.64 Å long, and changing most at 2.58).", "For the three strongest lines, the sites with at least 15% of the kinetic energy are: N2 (53%) and N1 (47%) in the Ag line at 1326 cm⁻¹; Pr (25%), N2 (19%), F2 (18%) and Li (15%) in the Bg line at 207 cm⁻¹; N2 (45%), F2 (24%) and C (16%) in the Bg line at 316 cm⁻¹. An element's sites are numbered in the structure's order.", "A separate calculation of its harmonic spectrum, by frozen waves, found no imaginary mode at its own wavevectors."]}, "run_times": {"this_property": ["Our DFT code, r²SCAN DFPT Γ-point phonons, permittivity and Born charges with their ground state (24 atoms, 30 k-points, 240-point k-mesh for the field's response in a reduced basis): 13 min on 16 vCPUs (AMD EPYC).", "Our DFT code, r²SCAN DFPT Raman tensors and χ⁽²⁾ with their ground state (24 atoms, 18 k-points, 144-point k-mesh for the field's response in a reduced basis): 46 min on 16 vCPUs (Intel Xeon).", "Together these used 16 vCPU-hours."]}}